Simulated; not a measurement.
{"formula": "Pt2CuAl", "space_group": "P4/mmm", "property": "phonon-limited electrical resistivity", "method": {"name": "Harmonic phonons and their coupling to the electrons by linear response in PBEsol, with spin–orbit coupling, and then the Boltzmann equation, whose result our own script scales to the converged plasma energy", "program": "dft", "known_error": "In our tests on 16 heavy metals it gave 0.6 to 1.3 times the measured resistivities, and typically 0.85 times."}, "notes": ["The mesh of phonons stands for a supercell 12 Å wide. The electrons' smearing of 0.4 eV, with which the phonons were calculated, can hide a weak charge-density wave. For the sums over the Fermi surface, the phonons and their coupling were interpolated onto a much denser mesh.", "The resistivity that is given without an axis is the inverse of the conductivity's mean over directions, the mean free path is a mean too, and the plasma energy a root mean square.", "In our tests on 19 superconductors, which were without spin–orbit coupling, λ in PBEsol missed the value inferred from experiment by a factor of 1.4 on average.", "It's in PBEsol since we don't run r²SCAN's linear response with spin–orbit coupling.", "The remaining notes are on the crystal's structure and ground state.", "A real form can lie above another if it is made at high pressure or temperature. DFT can also misrank two forms, as r²SCAN puts rutile above anatase, and hcp Co above bcc."], "caution": "Some of these results are doubtful; see the notes after them.", "structure": {"cell": {"a": 3.966, "c": 3.497}, "sites": [["Pt", "2e", 0, 0.5, 0.5], ["Cu", "1a", 0, 0, 0], ["Al", "1c", 0.5, 0.5, 0]], "relaxed_in": "r²SCAN", "starting_structure": "a calculated one from the Materials Project"}, "values": {"resistivity_300K_microohm_cm": 13, "resistivity_by_axis_300K_microohm_cm": {"a": 15, "c": 11}, "resistivity_rise_300K_percent_per_K": 0.35, "resistivity_77K_microohm_cm": 2.5, "resistivity_of_8nm_wire_along_best_of_three_axes_300K_microohm_cm": 30, "current_weighted_mean_free_path_300K_nm": 18, "drude_lifetime_300K_fs": 25, "electronic_thermal_conductivity_by_wiedemann_franz_300K_W_per_m_K": 56, "plasma_energy_eV": 3.9, "plasma_energy_by_axis_eV": {"a": 3.4, "c": 4.6}, "root_mean_square_fermi_speed_1e6_m_per_s": 0.64, "states_of_both_spins_at_fermi_level_per_eV_per_atom": 0.19, "electron_phonon_coupling_lambda": 0.17, "transport_electron_phonon_coupling": 0.18, "phonon_energy_below_which_half_of_the_transport_coupling_lies_meV": 10, "phonon_energy_below_which_half_of_the_resistivity_at_77K_lies_meV": 9.1}, "ground_state": {"method": "r²SCAN", "program": "dft", "energy_above_hull_meV_per_atom": 12, "magnetic_order": "none"}, "notes_on_the_results": {"notes": ["The values aren't for the structure given, but for the one to which it relaxes again in PBEsol without spin–orbit coupling, where its volume is 1.0% smaller.", "In μΩ cm, the resistivity is 1207 times the transport coupling, λ_tr, over the square of the plasma energy in eV, times 0.97 for how fully 300 K excites the phonons, and times 0.93 for the rest: the current favours the states that scatter least, and the bands change within kT of the Fermi level. The rise with temperature and the value at 77 K are by Ziman's formula, which at 77 K lay 10 to 80% above the full Boltzmann equation in our tests.", "The wire is a square one along c, the best of three directions at right angles, whose walls scatter every electron diffusely. Wires in other directions may differ: in our two tests on cubic metals, they gave up to 7% more in NiAl, and about twice as much in ReO₃.", "The mean free path isn't scaled to the converged plasma energy, and its convergence with the mesh for the Fermi surface wasn't checked. With an eighth of the points on the mesh for the Fermi surface, the resistivity comes out within 1%, and the wire's differs by 1%. The full mesh's density of states is within 3% of the converged one. The phonons' own mesh wasn't refined. At q = (0.5, 0, 0), q = (0.5, 0, 0.5), q = (0.5, 0.5, 0) and q = (0.5, 0.5, 0.5) in the reciprocal axes of the cell that is given, where a distortion would double the primitive cell, the phonons are merely interpolated, so an instability there could be missed.", "The remaining notes are on the crystal's structure and ground state.", "The crystal lies 12 meV per atom above another structure of this formula, one from Alexandria in space group I4/mmm."]}, "run_times": {"this_property": ["PBEsol single point (4 atoms, 160 k-points): 4 s on 4 vCPUs (AMD EPYC).", "PBEsol relaxation, 2 runs (4 atoms, 5 steps): 11 s (686 k-points) and 18 s (3,744 k-points) on 4 vCPUs (AMD EPYC).", "PBEsol+SOC DFPT electron–phonon coupling with its ground state, Boltzmann resistivity and Eliashberg equations (4 atoms, 972 k-points, 36-point q-mesh, 18,432-point fine k- and q-mesh): 8.7 min on 60 vCPUs (Intel Xeon).", "Together these used 8.7 vCPU-hours."]}}